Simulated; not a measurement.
{"formula": "C15H17Cl2NO", "space_group": "Cc", "property": "electric field gradients and quadrupole couplings", "method": {"name": "r²SCAN+rVV10", "program": "dft", "known_error": "In our tests on 74 crystals, 83 quadrupole couplings of various elements lay typically 10% from the measured ones, and within 25% four times in five, though small ones can be far off."}, "notes": ["The gradients are for atoms at rest. Vzz is the tensor's principal value of largest size. A coupling is the size of eQVzz/h, for the isotope's tabulated quadrupole moment Q (Stone, IAEA, INDC(NDS)-0833, 2021). A site's number counts its element's sites in the structure's order.", "Our tests had no ²H, and no ¹⁴N in a molecule. Where water or a CH₃, NH₃ or NH₄ group turns, a measured coupling is an average, and can be far smaller.", "The remaining notes are on the crystal's structure and ground state.", "In a crystal of molecules, the gap in r²SCAN+rVV10 was typically 35 to 45% narrower than by G₀W₀ in our tests."], "caution": "Some of these results are doubtful; see the notes after them.", "structure": {"cell": {"a": 15.398, "b": 13.249, "c": 6.534, "beta": 92}, "sites": [["C", "4a", 0, 0.0715, 0], ["C", "4a", -0.0007, 0.3663, 0.4708], ["C", "4a", 0.0551, 0.1901, 0.2544], ["C", "4a", 0.0672, 0.13, 0.0826], ["C", "4a", 0.0957, 0.354, 0.438], ["C", "4a", 0.1263, 0.2568, 0.3393], ["C", "4a", 0.1368, 0.3579, 0.2334], ["C", "4a", 0.1867, 0.1594, 0.6218], ["C", "4a", 0.2542, 0.1506, 0.2979], ["C", "4a", 0.2727, 0.1279, 0.7231], ["C", "4a", 0.3391, 0.1225, 0.4077], ["C", "4a", 0.4064, 0.3664, 0.7595], ["C", "4a", 0.4193, 0.4264, 0.5888], ["C", "4a", 0.4605, 0.2371, 0.0204], ["C", "4a", 0.4738, 0.3079, 0.8445], ["H", "4a", 0.0103, 0.0255, 0.866], ["H", "4a", 0.1293, 0.1306, 0.0099], ["H", "4a", 0.1392, 0.3812, 0.5601], ["H", "4a", 0.1454, 0.0921, 0.5941], ["H", "4a", 0.1525, 0.2103, 0.7235], ["H", "4a", 0.2201, 0.0804, 0.2534], ["H", "4a", 0.2629, 0.0823, 0.8597], ["H", "4a", 0.2667, 0.1934, 0.159], ["H", "4a", 0.3099, 0.1958, 0.7659], ["H", "4a", 0.3431, 0.3646, 0.8275], ["H", "4a", 0.3767, 0.0723, 0.3124], ["H", "4a", 0.3661, 0.4709, 0.524], ["H", "4a", 0.3769, 0.1907, 0.446], ["H", "4a", 0.3913, 0.2311, 0.0496], ["H", "4a", 0.4659, 0.1026, 0.8342], ["H", "4a", 0.4918, 0.2665, 0.1616], ["H", "4a", 0.4901, 0.08, 0.0949], ["O", "4a", 0.3226, 0.0677, 0.5903], ["N", "4a", 0.2034, 0.2132, 0.4324], ["Cl", "4a", 0.0732, 0.3838, 0.0096], ["Cl", "4a", 0.241, 0.4115, 0.2196]], "relaxed_in": "r²SCAN+rVV10", "starting_structure": "a measured one from the Crystallography Open Database"}, "values": {"sites": {"C1": {"Vzz_1e21_V_per_m2": 3.03, "asymmetry": 0.04}, "C2": {"Vzz_1e21_V_per_m2": 1.08, "asymmetry": 0.95}, "C3": {"Vzz_1e21_V_per_m2": 2.06, "asymmetry": 0.66}, "C4": {"Vzz_1e21_V_per_m2": 2.83, "asymmetry": 0.23}, "C5": {"Vzz_1e21_V_per_m2": 1.85, "asymmetry": 0.27}, "C6": {"Vzz_1e21_V_per_m2": -2.16, "asymmetry": 0.95}, "C7": {"Vzz_1e21_V_per_m2": -5.64, "asymmetry": 0.35}, "C8": {"Vzz_1e21_V_per_m2": 2.12, "asymmetry": 0.2}, "C9": {"Vzz_1e21_V_per_m2": 2.11, "asymmetry": 0.08}, "C10": {"Vzz_1e21_V_per_m2": 3.6, "asymmetry": 0.25}, "C11": {"Vzz_1e21_V_per_m2": 3.79, "asymmetry": 0.29}, "C12": {"Vzz_1e21_V_per_m2": 2.67, "asymmetry": 0.23}, "C13": {"Vzz_1e21_V_per_m2": 3.13, "asymmetry": 0.08}, "C14": {"Vzz_1e21_V_per_m2": -0.65, "asymmetry": 0.51}, "C15": {"Vzz_1e21_V_per_m2": 2.92, "asymmetry": 0.24}, "H1": {"Vzz_1e21_V_per_m2": 2.87, "asymmetry": 0.06, "isotope": "2H", "quadrupole_coupling_size_MHz": 0.198, "highest_NQR_line_MHz": 0.152}, "H2": {"Vzz_1e21_V_per_m2": 2.95, "asymmetry": 0.06, "isotope": "2H", "quadrupole_coupling_size_MHz": 0.204, "highest_NQR_line_MHz": 0.156}, "H3": {"Vzz_1e21_V_per_m2": 2.8, "asymmetry": 0.07, "isotope": "2H", "quadrupole_coupling_size_MHz": 0.193, "highest_NQR_line_MHz": 0.148}, "H4": {"Vzz_1e21_V_per_m2": 2.51, "asymmetry": 0.05, "isotope": "2H", "quadrupole_coupling_size_MHz": 0.174, "highest_NQR_line_MHz": 0.133}, "H5": {"Vzz_1e21_V_per_m2": 2.68, "asymmetry": 0.06, "isotope": "2H", "quadrupole_coupling_size_MHz": 0.185, "highest_NQR_line_MHz": 0.142}, "H6": {"Vzz_1e21_V_per_m2": 2.57, "asymmetry": 0.03, "isotope": "2H", "quadrupole_coupling_size_MHz": 0.178, "highest_NQR_line_MHz": 0.134}, "H7": {"Vzz_1e21_V_per_m2": 2.65, "asymmetry": 0.07, "isotope": "2H", "quadrupole_coupling_size_MHz": 0.183, "highest_NQR_line_MHz": 0.141}, "H8": {"Vzz_1e21_V_per_m2": 2.74, "asymmetry": 0.04, "isotope": "2H", "quadrupole_coupling_size_MHz": 0.189, "highest_NQR_line_MHz": 0.144}, "H9": {"Vzz_1e21_V_per_m2": 2.62, "asymmetry": 0.07, "isotope": "2H", "quadrupole_coupling_size_MHz": 0.181, "highest_NQR_line_MHz": 0.139}, "H10": {"Vzz_1e21_V_per_m2": 2.84, "asymmetry": 0.06, "isotope": "2H", "quadrupole_coupling_size_MHz": 0.196, "highest_NQR_line_MHz": 0.15}, "H11": {"Vzz_1e21_V_per_m2": 2.71, "asymmetry": 0.08, "isotope": "2H", "quadrupole_coupling_size_MHz": 0.187, "highest_NQR_line_MHz": 0.144}, "H12": {"Vzz_1e21_V_per_m2": 2.9, "asymmetry": 0.06, "isotope": "2H", "quadrupole_coupling_size_MHz": 0.2, "highest_NQR_line_MHz": 0.153}, "H13": {"Vzz_1e21_V_per_m2": 2.58, "asymmetry": 0.08, "isotope": "2H", "quadrupole_coupling_size_MHz": 0.178, "highest_NQR_line_MHz": 0.137}, "H14": {"Vzz_1e21_V_per_m2": 2.81, "asymmetry": 0.03, "isotope": "2H", "quadrupole_coupling_size_MHz": 0.194, "highest_NQR_line_MHz": 0.147}, "H15": {"Vzz_1e21_V_per_m2": 2.66, "asymmetry": 0.02, "isotope": "2H", "quadrupole_coupling_size_MHz": 0.183, "highest_NQR_line_MHz": 0.139}, "H16": {"Vzz_1e21_V_per_m2": 2.68, "asymmetry": 0.01, "isotope": "2H", "quadrupole_coupling_size_MHz": 0.185, "highest_NQR_line_MHz": 0.139}, "H17": {"Vzz_1e21_V_per_m2": 2.78, "asymmetry": 0.03, "isotope": "2H", "quadrupole_coupling_size_MHz": 0.192, "highest_NQR_line_MHz": 0.145}, "O": {"Vzz_1e21_V_per_m2": -18.6, "asymmetry": 0.87, "isotope": "17O", "quadrupole_coupling_size_MHz": 11.5, "highest_NQR_line_MHz": 3.12}, "N": {"Vzz_1e21_V_per_m2": -12.0, "asymmetry": 0.11, "isotope": "14N", "quadrupole_coupling_size_MHz": 5.92, "highest_NQR_line_MHz": 4.6}, "Cl1": {"Vzz_1e21_V_per_m2": 37.1, "asymmetry": 0.03, "Vzz_axis": "towards a neighbouring C", "isotope": "35Cl", "quadrupole_coupling_size_MHz": 73.2, "highest_NQR_line_MHz": 36.6}, "Cl2": {"Vzz_1e21_V_per_m2": 37.8, "asymmetry": 0.03, "Vzz_axis": "towards a neighbouring C", "isotope": "35Cl", "quadrupole_coupling_size_MHz": 74.6, "highest_NQR_line_MHz": 37.3}}}, "ground_state": {"method": "r²SCAN+rVV10", "program": "dft", "energy_above_hull_meV_per_atom": 247, "magnetic_order": "none"}, "notes_on_the_results": {"notes": ["By Löwdin's projections, Cl1's p orbital along the axis of Vzz holds 1.27 electrons, and the two across it 1.94 each on average; Cl2's p orbital along the axis of Vzz holds 1.25 electrons, and the two across it 1.95 each on average. These counts move charge from anions to cations, so they compare only between sites with like neighbours, and to about 0.03 electron. In our tests such counts followed large changes of a gradient, but not always those of about 10%.", "Where the asymmetry is near 1, Vzz's sign and axis say little.", "The remaining notes are on the crystal's structure and ground state.", "Its volume ends 5% smaller than in the measured structure from which it began. The calculation leaves out thermal and zero-point expansion."]}, "run_times": {"this_property": ["r²SCAN+rVV10 single point with electric field gradients (72 atoms, 64 k-points): 47 s on 16 vCPUs (Intel Xeon).", "r²SCAN+rVV10 single point (72 atoms, 64 k-points): 72 s on 16 vCPUs (Intel Xeon).", "Together these used 32 vCPU-minutes."]}}